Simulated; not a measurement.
{"formula": "RuAsTe", "space_group": "P2_1/c", "property": "infrared spectrum", "method": {"name": "r²SCAN, from the harmonic vibrations at Γ and the Born charges", "program": "dft", "known_error": "In our tests of r²SCAN on 200 measured infrared and Raman lines of 41 crystals, half of the frequencies were within 1.6% and nine in ten within 7%, soft ones worst, but no intensity was compared with a measurement."}, "notes": ["By symmetry, the optical modes are 9Ag + 9Bg, seen in Raman spectra alone; and 8Au + 7Bu, seen in infrared spectra alone.", "Only a few kinds of bond are examined in naming a mode's motion, so it may also stretch others.", "The lines are at their harmonic, transverse frequencies. Stability away from Γ wasn't calculated. Intensities are areas, averaged over directions and for a mole of the formula as it's written. A relative one has the largest as 100, and is null where symmetry forbids the line. Brackets give the direction of the field that is absorbed. Only the main shares of the kinetic energy are given.", "The values leave out spin–orbit coupling."], "caution": "The crystal's structure or ground state is in some doubt; see the notes after the results.", "structure": {"cell": {"a": 6.396, "b": 6.327, "c": 6.439, "beta": 113.39}, "sites": [["Ru", "4e", 0.215, 0.009, 0.2056], ["As", "4e", 0.1462, 0.1436, 0.8309], ["Te", "4e", 0.344, 0.6247, 0.134]], "relaxed_in": "r²SCAN", "starting_structure": "a calculated one from the Materials Project"}, "values": {"infrared_active_lines": 15, "strongest_line_cm-1": 249, "its_intensity_km_per_mol": 425, "total_intensity_km_per_mol": 1438, "highest_polar_longitudinal_frequency_cm-1": 317, "lines": [{"frequency_cm-1": 101, "symmetry": "Bg", "relative_intensity": null, "raman_active": true, "kinetic_energy": "Te 57%, As 30%"}, {"frequency_cm-1": 101, "symmetry": "Ag", "relative_intensity": null, "raman_active": true, "kinetic_energy": "Te 63%, As 25%"}, {"frequency_cm-1": 124, "symmetry": "Au (∥ b)", "relative_intensity": 0, "raman_active": false, "kinetic_energy": "Te 58%, Ru 26%, As 16%"}, {"frequency_cm-1": 131, "symmetry": "Au (∥ b)", "relative_intensity": 7, "raman_active": false, "kinetic_energy": "Te 69%, As 18%"}, {"frequency_cm-1": 131, "symmetry": "Ag", "relative_intensity": null, "raman_active": true, "kinetic_energy": "Te 69%, Ru 21%"}, {"frequency_cm-1": 132, "symmetry": "Bg", "relative_intensity": null, "raman_active": true, "kinetic_energy": "Te 62%, Ru 24%"}, {"frequency_cm-1": 156, "symmetry": "Ag", "relative_intensity": null, "raman_active": true, "kinetic_energy": "Te 79%, As 18%"}, {"frequency_cm-1": 159, "symmetry": "Bg", "relative_intensity": null, "raman_active": true, "kinetic_energy": "Te 74%, As 19%"}, {"frequency_cm-1": 162, "symmetry": "Bu (⊥ b)", "relative_intensity": 7, "raman_active": false, "kinetic_energy": "Te 81%"}, {"frequency_cm-1": 174, "symmetry": "Ag", "relative_intensity": null, "raman_active": true, "kinetic_energy": "As 51%, Te 33%, Ru 16%"}, {"frequency_cm-1": 180, "symmetry": "Bu (⊥ b)", "relative_intensity": 13, "raman_active": false, "kinetic_energy": "Te 57%, As 23%, Ru 20%"}, {"frequency_cm-1": 182, "symmetry": "Bg", "relative_intensity": null, "raman_active": true, "kinetic_energy": "As 50%, Te 34%, Ru 16%"}, {"frequency_cm-1": 182, "symmetry": "Au (∥ b)", "relative_intensity": 4, "raman_active": false, "kinetic_energy": "Te 37%, As 36%, Ru 27%"}, {"frequency_cm-1": 190, "symmetry": "Ag", "relative_intensity": null, "raman_active": true, "kinetic_energy": "As 66%, Te 29%"}, {"frequency_cm-1": 195, "symmetry": "Bu (⊥ b)", "relative_intensity": 8, "raman_active": false, "kinetic_energy": "Te 56%, As 26%, Ru 19%"}, {"frequency_cm-1": 195, "symmetry": "Au (∥ b)", "relative_intensity": 5, "raman_active": false, "kinetic_energy": "Te 51%, Ru 25%, As 24%"}, {"frequency_cm-1": 202, "symmetry": "Bu (⊥ b)", "relative_intensity": 25, "raman_active": false, "kinetic_energy": "As 69%, Ru 16%"}, {"frequency_cm-1": 204, "symmetry": "Au (∥ b)", "relative_intensity": 7, "raman_active": false, "kinetic_energy": "Ru 45%, Te 36%, As 19%"}, {"frequency_cm-1": 210, "symmetry": "Ag", "relative_intensity": null, "raman_active": true, "kinetic_energy": "Ru 54%, As 28%, Te 17%"}, {"frequency_cm-1": 211, "symmetry": "Bu (⊥ b)", "relative_intensity": 4, "raman_active": false, "kinetic_energy": "Ru 90%"}, {"frequency_cm-1": 212, "symmetry": "Au (∥ b)", "relative_intensity": 39, "raman_active": false, "kinetic_energy": "Ru 57%, As 41%", "motion": "stretches Ru–As"}, {"frequency_cm-1": 215, "symmetry": "Bg", "relative_intensity": null, "raman_active": true, "kinetic_energy": "Ru 63%, Te 31%"}, {"frequency_cm-1": 220, "symmetry": "Bg", "relative_intensity": null, "raman_active": true, "kinetic_energy": "As 66%, Te 28%"}, {"frequency_cm-1": 226, "symmetry": "Ag", "relative_intensity": null, "raman_active": true, "kinetic_energy": "Ru 78%, As 15%", "motion": "stretches Ru–As"}, {"frequency_cm-1": 227, "symmetry": "Au (∥ b)", "relative_intensity": 0, "raman_active": false, "kinetic_energy": "As 61%, Ru 34%", "motion": "stretches Ru–As"}, {"frequency_cm-1": 234, "symmetry": "Bg", "relative_intensity": null, "raman_active": true, "kinetic_energy": "Ru 66%, As 27%", "motion": "stretches Ru–As"}, {"frequency_cm-1": 242, "symmetry": "Ag", "relative_intensity": null, "raman_active": true, "kinetic_energy": "Ru 58%, As 39%"}, {"frequency_cm-1": 249, "symmetry": "Bu (⊥ b)", "relative_intensity": 100, "raman_active": false, "kinetic_energy": "Ru 52%, As 46%", "motion": "stretches Ru–As"}, {"frequency_cm-1": 251, "symmetry": "Bg", "relative_intensity": null, "raman_active": true, "kinetic_energy": "Ru 90%"}, {"frequency_cm-1": 277, "symmetry": "Ag", "relative_intensity": null, "raman_active": true, "kinetic_energy": "Ru 52%, As 47%", "motion": "stretches Ru–As"}, {"frequency_cm-1": 289, "symmetry": "Bu (⊥ b)", "relative_intensity": 74, "raman_active": false, "kinetic_energy": "As 68%, Ru 32%", "motion": "stretches Ru–As"}, {"frequency_cm-1": 291, "symmetry": "Bg", "relative_intensity": null, "raman_active": true, "kinetic_energy": "As 82%, Ru 15%", "motion": "stretches Ru–As"}, {"frequency_cm-1": 294, "symmetry": "Au (∥ b)", "relative_intensity": 45, "raman_active": false, "kinetic_energy": "As 60%, Ru 40%", "motion": "stretches Ru–As"}]}, "ground_state": {"method": "r²SCAN", "program": "dft", "energy_above_hull_meV_per_atom": 0, "magnetic_order": "none"}, "notes_on_the_results": {"notes": ["The Born charges, as means over directions and each element's atoms, are −5.51 for Ru, 3.34 for As and 2.17 for Te.", "The remaining notes are on the crystal's structure and ground state.", "Without spin–orbit coupling, a narrow gap in r²SCAN of a compound of Sb, Te, Hg or Tl can be too wide as well as too narrow."]}, "run_times": {"this_property": ["r²SCAN DFPT Γ-point phonons, permittivity and Born charges with their ground state (12 atoms, 96 k-points, further k-points of its own for the field's response): 6 s on one H100 GPU."]}}